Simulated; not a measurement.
{"formula": "PbBiO2I", "space_group": "I4mm", "property": "band gap", "method": {"name": "HSE06, without phonons or spin–orbit coupling, but for the values that name the coupling", "program": "dft", "known_error": "In our tests on ten halides of Tl or Pb, HSE06 without spin–orbit coupling missed the measured gap by 0.3 eV on average, either way."}, "notes": ["HSE06's band edges were sought on its k-mesh, at points where the ground state's bands lie at or near their edges, and where its own levels pointed to a narrower gap. So a place that symmetry doesn't fix is usually taken from those bands, and is only rough.", "The change that spin–orbit coupling makes to the gap is from HSE06 made self-consistent with it.", "In our tests on five halides of Tl or Pb, HSE06's gap with the coupling was 0.4 to 1.0 eV narrower than the measured one.", "Coordinates of k are in the reciprocal axes of the conventional cell."], "structure": {"cell": {"a": 4.031, "c": 13.96}, "sites": [["Pb", "2a", 0, 0, 0], ["Bi", "2a", 0, 0, 0.329], ["O", "4b", 0, 0.5, 0.4055], ["I", "2a", 0, 0, 0.6717]], "relaxed_in": "r²SCAN", "starting_structure": "a calculated one from the Materials Project"}, "values": {"band_gap_eV": 2.63, "gap_type": "indirect", "valence_top_at": "zone-boundary point k = (0.5, 0, 0.5)", "conduction_bottom_at": "Γ", "least_direct_gap_eV": 3.06, "least_direct_gap_at": "near k = (0.04, 0.04, 0.99)", "band_gap_with_spin_orbit_eV": 2.05, "least_direct_gap_with_spin_orbit_eV": 2.16}, "measured": ["Measured on PbBiO2I (I4/mmm): band gap 1.9 eV.", "Measured on PbBiO2I (alloy, I4/mmm): band gap 2.34 eV (optical absorption).", "Measured on PbBiO2I (alloy, I4/mmm): band gap 2.39 eV (optical absorption edge)."], "ground_state": {"method": "r²SCAN", "program": "dft", "energy_above_hull_meV_per_atom": 17, "band_gap_eV": 2.2, "band_gap_with_spin_orbit_eV": 1.62, "magnetic_order": "none"}, "notes_on_the_results": {"notes": ["The remaining notes are on the crystal's structure and ground state.", "The crystal lies 17 meV per atom above another structure of this formula, one from our own calculations in space group Cmcm."]}, "run_times": {"this_property": ["HSE06 single point with band energies, 2 runs (5 atoms): 5 s (32 k-points, bands at 4 k-points) and 16 s (72 k-points, bands at 2 k-points) on 16 vCPUs.", "HSE06+SOC single point with band energies (5 atoms, 32 k-points, bands at 4 k-points): 36 s on 16 vCPUs (Intel Xeon).", "Together these used 15 vCPU-minutes."]}}